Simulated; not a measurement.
{"material": "amorphous SiO₂/largely crystalline HfO₂ with an oxide layer of Y, at 10.9×10¹⁴ cations/cm²", "family": "thinner and thicker dipole layers between amorphous silica and largely crystalline hafnia", "design": {"dopant": "Y", "codopant": null, "share": 50, "cations": 12}, "added_cations_1e14_per_cm2": {"Y": 10.88}, "method": "Learned potentials made this structure. NEP89 quenched the two films, and PET-MAD relaxed them, and then, with every mass set to 25 u, melted the middle of the stack at 5000 K, held it at 3200 K for 4.5 ps, cooled it to 1400 K in 9 ps and then to 100 K, and relaxed it. r²SCAN at 500 eV (PAW, Γ point, dipole correction) then relaxed it for up to 12 steps, towards 0.12 eV/Å. Atoms tagged 0 stayed where the potentials put them, and those tagged 2 moved as one body. The undoped stacks' and crystalline oxides' values were calculated beforehand in the DFT code, with the same PAW files. A threshold shift is the vacuum step of a blank, which is the same stack with a layer of HfO₂, less this stack's. The blank's layer has as many cations as this one. What HSE06 adds to the blank is taken from a blank with eight. No cell was tested for whether bonds still join the silica to the hafnia.", "check_against_measurements": "At this dose the method failed its check. With La, Al and Y, mean shifts from the blank were 0.37 V off, where predicting no shift gives 0.29, though the three came out in the measured order. From the stack with no layer, which wasn't the check's zero, they were 0.20 V off. The measured values were interpolated or scaled from other doses, and the other elements and quantities are unchecked at this one. Measured with Y alone, in other stacks: −0.14 V for 0.1 nm of its oxide, and −0.22 V for 0.7 nm (Zheng et al., IEEE Transactions on Electron Devices, 2022).", "limits": "There is no silicon channel, gate metal or fixed charge, and the layer was put at the interface by hand. The potentials have no explicit long-range electrostatics. PET-MAD's energies favour large dipoles more than r²SCAN's do, so it probably exaggerates differences between layers. The slab's free faces can set its gap. The melt's height is fixed by an assumed volume for each oxide, which the added thickness mostly repeats.", "note": "This is one small glass. Its step scatters from glass to glass by 0.6 to 1.2 V, depending on the layer, so only the mean of many is a prediction. A state's shares are as the DFT code divides it among the atoms, and another division would give other shares.", "zero_of_the_shifts": "The blank only adds HfO₂ to HfO₂, which should shift nothing, yet its vacuum step lies 0.41 ± 0.05 V from that of the stack with no layer, for an unknown cause. So the zero of these shifts is unsure by about that much, and those from the blank were mostly more negative than the measured ones.", "threshold_shift_of_all_cells_V": {"mean": -0.667, "standard_error": 0.079, "cells": 128, "mean_from_the_stack_with_no_layer": -0.257}, "r2SCAN": {"vacuum_step_hafnia_less_silica_eV": -0.904, "slab_gap_eV": 3.433, "highest_filled_state_shares": {"Si": 0.0, "O": 0.94, "Hf": 0.06, "Y": 0.0}, "lowest_empty_state_shares": {"Si": 0.0, "O": 0.44, "Hf": 0.56, "Y": 0.0}, "threshold_shift_V": 0.262, "largest_force_left_eV_per_angstrom": 0.076, "dopants": {"Y": {"effective_coordination_number": 5.72, "oxygen_bond_angstrom": 2.287, "share_of_its_oxygens_on_Si": 0.25, "share_of_its_oxygens_on_Hf": 0.67}}, "Si_O_Si_bridges": 44, "oxygens_on_one_Si": 8, "O_O_bonds": 0}, "structure_from_the_learned_potentials": {"cell_angstrom": [10.5, 10.5, 31.0], "elements": "Si Si O O Si O Si O Si Si O O O O O O Si O O Si O O Si O O O O O Si O O O O Si O O Si Si O O Si O Si Si O O Si Si O O O O O O Si O O O O O O O Si O O Si O Si Si O O Si O O O O O O Hf O Hf O O O Hf O O O O O O O Hf O O Hf O O O Hf O Hf Hf Hf Hf O Hf O Hf Hf O Hf O O O O O Hf O O Hf Hf O O Hf Hf O O O O O O O O O Hf Hf O O O Hf O Hf Hf O Y Y O O O O Y Y O O O Y O O O O O O Y O Y Y Y O Y O Y O Y", "tags": "010100001110000111011110010011111110011000011100010101100011100111101110222111122111211111221222111121221221211221212112212121111211122211211112111111111111111111111111111111", "positions_angstrom": [[4.026, 0.804, 6.258], [8.569, 5.245, 13.629], [7.85, 9.579, 5.412], [7.701, 6.37, 10.234], [6.425, 9.243, 6.17], [7.815, 1.216, 8.626], [9.622, 6.257, 6.087], [5.628, 2.714, 8.905], [4.147, 8.031, 11.906], [2.485, 2.634, 10.865], [1.419, 6.668, 8.989], [0.784, 2.546, 5.567], [5.471, 4.987, 5.618], [0.204, 5.222, 5.387], [9.85, 6.064, 7.706], [5.596, 7.402, 11.568], [7.156, 2.482, 9.46], [1.728, 10.351, 12.151], [6.724, 6.075, 7.679], [7.028, 5.388, 9.123], [0.041, 4.702, 10.038], [3.4, 3.798, 10.223], [0.384, 4.578, 11.655], [9.876, 7.841, 5.74], [8.093, 5.905, 5.578], [4.301, 9.667, 11.983], [2.8, 4.302, 5.506], [1.184, 4.244, 7.58], [7.084, 6.829, 11.666], [6.996, 6.669, 16.374], [1.966, 9.526, 9.216], [1.959, 1.754, 9.619], [7.2, 2.288, 11.082], [4.63, 3.974, 9.203], [5.578, 5.118, 9.82], [3.598, 0.368, 7.792], [8.024, 10.09, 8.536], [1.788, 8.013, 9.863], [7.468, 9.755, 15.557], [4.524, 2.376, 6.102], [1.084, 0.961, 5.87], [5.212, 10.276, 5.786], [9.383, 9.387, 5.982], [8.255, 9.556, 11.646], [9.475, 4.522, 12.49], [3.457, 1.714, 11.749], [1.238, 4.073, 5.968], [2.177, 0.593, 8.58], [4.113, 4.438, 7.759], [8.226, 1.877, 13.68], [6.049, 7.687, 5.771], [3.162, 7.674, 10.684], [2.629, 0.649, 5.39], [8.277, 9.563, 10.04], [7.052, 1.646, 12.62], [6.734, 9.429, 7.772], [9.28, 9.691, 7.587], [1.032, 0.646, 7.458], [7.823, 3.945, 9.049], [1.224, 3.162, 11.708], [0.633, 8.205, 11.025], [10.432, 10.447, 5.289], [4.257, 4.004, 6.202], [10.117, 0.373, 15.749], [7.166, 5.717, 12.868], [0.668, 9.148, 12.33], [9.676, 9.878, 12.41], [0.467, 5.274, 8.6], [3.255, 0.296, 12.483], [8.012, 8.053, 12.206], [0.873, 8.472, 13.795], [6.55, 6.152, 6.085], [5.583, 9.764, 24.899], [8.048, 8.345, 23.557], [3.033, 9.888, 25.012], [7.775, 8.499, 19.254], [4.142, 9.5, 20.574], [0.276, 1.249, 22.933], [0.174, 1.578, 20.519], [0.056, 9.916, 25.055], [9.884, 1.341, 24.702], [3.255, 6.768, 16.445], [0.341, 8.212, 22.997], [5.479, 7.714, 18.486], [9.651, 4.679, 24.57], [0.316, 3.628, 19.807], [0.684, 1.425, 18.594], [1.984, 5.195, 18.62], [5.458, 8.323, 22.776], [2.117, 2.579, 21.264], [3.144, 6.545, 24.94], [8.072, 4.493, 23.386], [3.859, 1.023, 20.861], [0.648, 3.004, 24.849], [8.517, 6.371, 25.03], [6.804, 9.949, 23.329], [9.275, 5.524, 20.932], [6.87, 9.955, 21.287], [9.497, 10.49, 20.207], [1.951, 4.584, 20.549], [5.612, 1.289, 23.094], [5.89, 8.261, 20.505], [4.287, 8.228, 24.451], [1.977, 3.0, 23.323], [8.935, 5.796, 16.395], [2.8, 8.254, 23.036], [1.689, 9.951, 23.406], [5.969, 10.319, 18.308], [4.339, 1.041, 24.703], [7.561, 0.658, 19.736], [8.325, 0.82, 17.897], [9.71, 8.02, 24.607], [0.457, 6.431, 24.911], [5.556, 4.862, 22.923], [2.878, 4.793, 23.096], [3.962, 0.766, 16.549], [5.865, 1.732, 25.711], [5.564, 5.04, 20.936], [9.334, 8.1, 16.796], [8.735, 2.951, 25.411], [7.013, 6.32, 23.513], [8.776, 4.232, 19.51], [8.123, 0.861, 23.982], [4.374, 3.671, 17.331], [4.407, 4.928, 24.605], [6.988, 8.569, 17.234], [0.473, 4.656, 22.962], [3.913, 4.212, 20.197], [8.637, 2.359, 20.374], [3.564, 3.005, 24.774], [0.394, 8.179, 19.634], [4.545, 6.676, 20.635], [3.376, 1.111, 19.026], [5.636, 6.757, 24.887], [2.817, 1.136, 23.182], [1.771, 6.455, 23.342], [5.021, 1.854, 17.975], [1.955, 2.666, 15.785], [6.096, 4.284, 25.391], [5.656, 1.752, 20.048], [2.294, 8.33, 20.686], [1.768, 10.233, 21.275], [9.159, 7.281, 20.127], [6.925, 2.798, 24.472], [3.722, 7.526, 13.388], [3.901, 9.318, 17.799], [5.552, 0.184, 14.983], [8.293, 4.356, 14.971], [9.291, 6.134, 18.486], [7.12, 10.498, 12.275], [0.512, 5.626, 16.157], [1.175, 7.191, 17.614], [1.815, 0.504, 15.631], [6.191, 1.976, 16.208], [6.786, 4.598, 19.454], [9.177, 3.813, 17.402], [4.135, 5.794, 18.269], [1.666, 9.347, 17.083], [1.752, 6.462, 21.278], [5.642, 1.855, 13.394], [3.386, 0.492, 14.072], [2.852, 7.737, 18.932], [7.055, 6.757, 21.399], [10.137, 10.083, 18.02], [3.813, 4.99, 14.481], [4.079, 3.04, 15.153], [8.374, 2.024, 15.862], [1.939, 6.278, 14.268], [9.177, 6.581, 14.378], [9.306, 8.968, 14.76], [5.181, 8.741, 16.035], [0.954, 3.536, 17.482], [1.287, 5.669, 12.373], [5.033, 6.734, 15.064]]}, "structure_after_r2SCAN": {"cell_angstrom": [10.5, 10.5, 31.0], "elements": "Si Si O O Si O Si O Si Si O O O O O O Si O O Si O O Si O O O O O Si O O O O Si O O Si Si O O Si O Si Si O O Si Si O O O O O O Si O O O O O O O Si O O Si O Si Si O O Si O O O O O O Hf O Hf O O O Hf O O O O O O O Hf O O Hf O O O Hf O Hf Hf Hf Hf O Hf O Hf Hf O Hf O O O O O Hf O O Hf Hf O O Hf Hf O O O O O O O O O Hf Hf O O O Hf O Hf Hf O Y Y O O O O Y Y O O O Y O O O O O O Y O Y Y Y O Y O Y O Y", "tags": "010100001110000111011110010011111110011000011100010101100011100111101110222111122111211111221222111121221221211221212112212121111211122211211112111111111111111111111111111111", "positions_angstrom": [[4.026, 0.804, 6.258], [8.63, 5.207, 13.47], [7.85, 9.579, 5.412], [7.845, 6.335, 10.161], [6.425, 9.243, 6.17], [7.815, 1.216, 8.626], [9.622, 6.257, 6.087], [5.628, 2.714, 8.905], [4.272, 8.03, 11.63], [2.539, 2.645, 10.836], [1.434, 6.638, 8.913], [0.784, 2.546, 5.567], [5.471, 4.987, 5.618], [0.204, 5.222, 5.387], [9.85, 6.064, 7.706], [5.74, 7.449, 11.3], [7.175, 2.502, 9.399], [1.829, 10.383, 11.977], [6.724, 6.075, 7.679], [7.087, 5.374, 9.086], [0.068, 4.626, 9.99], [3.418, 3.842, 10.211], [0.428, 4.523, 11.586], [9.876, 7.841, 5.74], [8.093, 5.905, 5.578], [4.373, 9.666, 11.549], [2.8, 4.302, 5.506], [1.184, 4.244, 7.58], [7.19, 6.846, 11.551], [7.216, 6.606, 16.089], [1.983, 9.513, 9.163], [1.99, 1.768, 9.6], [7.297, 2.339, 11.008], [4.658, 3.995, 9.199], [5.653, 5.102, 9.818], [3.598, 0.368, 7.792], [8.024, 10.09, 8.536], [1.843, 7.978, 9.754], [7.707, 9.686, 15.317], [4.524, 2.376, 6.102], [1.084, 0.961, 5.87], [5.212, 10.276, 5.786], [9.383, 9.387, 5.982], [8.317, 9.571, 11.612], [9.482, 4.459, 12.327], [3.566, 1.737, 11.674], [1.238, 4.073, 5.968], [2.177, 0.593, 8.58], [4.113, 4.438, 7.759], [8.414, 1.859, 13.507], [6.049, 7.687, 5.771], [3.251, 7.58, 10.475], [2.629, 0.649, 5.39], [8.294, 9.534, 10.014], [7.189, 1.695, 12.516], [6.734, 9.429, 7.772], [9.28, 9.691, 7.587], [1.032, 0.646, 7.458], [7.857, 3.932, 8.94], [1.275, 3.117, 11.704], [0.714, 8.174, 10.928], [10.432, 10.447, 5.289], [4.257, 4.004, 6.202], [10.363, 0.252, 15.493], [7.203, 5.74, 12.766], [0.787, 9.169, 12.18], [9.782, 9.877, 12.282], [0.467, 5.274, 8.6], [3.396, 0.239, 12.248], [8.073, 8.068, 12.176], [1.066, 8.486, 13.618], [6.55, 6.152, 6.085], [5.961, 9.566, 24.516], [8.426, 8.147, 23.173], [3.411, 9.69, 24.629], [8.037, 8.349, 18.927], [4.44, 9.322, 20.23], [0.639, 1.086, 22.553], [0.489, 1.416, 20.181], [0.434, 9.718, 24.672], [10.262, 1.144, 24.319], [3.479, 6.656, 16.104], [0.713, 8.007, 22.61], [5.71, 7.638, 18.156], [10.029, 4.481, 24.186], [0.644, 3.457, 19.474], [0.986, 1.276, 18.258], [2.251, 5.09, 18.296], [5.819, 8.124, 22.399], [2.479, 2.387, 20.889], [3.522, 6.348, 24.557], [8.45, 4.295, 23.002], [4.176, 0.846, 20.54], [1.026, 2.806, 24.466], [8.895, 6.173, 24.647], [7.182, 9.752, 22.946], [9.647, 5.383, 20.623], [7.18, 9.792, 20.926], [9.783, 10.35, 19.897], [2.267, 4.407, 20.197], [5.99, 1.091, 22.71], [6.189, 8.093, 20.154], [4.666, 8.03, 24.067], [2.355, 2.802, 22.94], [9.162, 5.716, 16.159], [3.178, 8.057, 22.653], [2.067, 9.753, 23.023], [6.256, 10.236, 18.013], [4.717, 0.844, 24.32], [7.842, 0.566, 19.431], [8.625, 0.712, 17.623], [10.088, 7.822, 24.224], [0.835, 6.233, 24.528], [5.93, 4.659, 22.532], [3.256, 4.595, 22.712], [4.22, 0.749, 16.254], [6.243, 1.534, 25.328], [5.891, 4.817, 20.539], [9.614, 7.973, 16.544], [9.113, 2.753, 25.028], [7.392, 6.122, 23.129], [9.13, 4.087, 19.209], [8.501, 0.663, 23.598], [4.582, 3.612, 16.97], [4.785, 4.731, 24.221], [7.212, 8.497, 16.962], [0.858, 4.45, 22.566], [4.224, 4.044, 19.787], [8.954, 2.227, 20.088], [3.942, 2.808, 24.39], [0.67, 8.028, 19.326], [4.905, 6.466, 20.24], [3.684, 0.934, 18.713], [6.014, 6.56, 24.504], [3.196, 0.939, 22.798], [2.149, 6.257, 22.959], [5.28, 1.832, 17.668], [2.182, 2.561, 15.4], [6.474, 4.086, 25.008], [5.941, 1.673, 19.751], [2.559, 8.161, 20.331], [2.08, 10.073, 20.921], [9.416, 7.141, 19.836], [7.303, 2.6, 24.088], [3.91, 7.563, 13.134], [4.158, 9.304, 17.554], [5.808, 0.131, 14.758], [8.379, 4.312, 14.795], [9.521, 6.006, 18.203], [7.176, 10.519, 12.231], [0.739, 5.541, 15.848], [1.446, 7.086, 17.301], [2.047, 0.382, 15.328], [6.504, 1.885, 16.025], [7.13, 4.395, 19.078], [9.51, 3.683, 17.113], [4.396, 5.724, 17.926], [1.94, 9.247, 16.798], [2.122, 6.279, 20.908], [5.795, 1.961, 13.285], [3.658, 0.264, 13.818], [3.142, 7.615, 18.589], [7.415, 6.584, 21.017], [10.415, 9.945, 17.719], [4.049, 4.963, 14.132], [4.302, 3.003, 14.801], [8.67, 1.918, 15.673], [2.198, 6.233, 14.048], [9.331, 6.516, 14.151], [9.509, 8.843, 14.552], [5.396, 8.684, 15.753], [1.258, 3.432, 17.131], [1.325, 5.648, 12.232], [5.282, 6.703, 14.746]]}, "run_times": ["melt and quench of 2 cells with the learned potential PET-MAD, 64 runs (174 atoms): 2,222 to 5,512 s each on 4 vCPUs (AMD EPYC, Intel Xeon).", "r²SCAN relaxation, 128 runs (174 atoms): 111 to 937 s each on 16 vCPUs (AMD EPYC, Intel Xeon).", "HSE06 single point, 4 runs (174 atoms): 446 to 554 s each on 16 vCPUs (AMD EPYC)."]}